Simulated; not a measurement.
{"formula": "Y3Ru4Si12", "space_group": "Cmce", "property": "Bader charges", "method": {"name": "r²SCAN, with Bader's analysis of the density", "program": "our DFT code", "known_error": "In our tests on over 100 crystals, our DFT code's and VASP's mean charges of an element differed by 0.01 e in the median, and by about 0.3 e at most, in perchlorates, where our DFT code's match a calculation with all the electrons."}, "notes": ["Sites are numbered by element in the order of the structure's list, and are given only where an element's atoms differ by 0.05 e or more.", "A Bader charge is not an oxidation state: in a salt it's usually smaller, and in an alloy it also counts how the atoms share the space.", "Our own script averages the atoms' charges, and gives any maximum of the density on a bond between two like atoms of a non-metal or metalloid to those atoms.", "Electrons between the atoms, as in an electride, count as an atom's unless the density has a maximum there."], "values": {"mean_charges_e": {"Y": 1.74, "Ru": -1.14, "Si": -0.05}, "charges_of_unlike_sites_e": {"Ru1": -1.33, "Ru2": -0.95, "Si1": -0.49, "Si2": 0.25, "Si3": -0.03, "Si4": -0.02}, "mean_basin_volumes_Å3": {"Y": 14.3, "Ru": 19.1, "Si": 15.4}}, "structure": {"cell": {"a": 18.462, "b": 8.107, "c": 8.111}, "sites": [["Y", "4a", 0, 0, 0], ["Y", "8e", 0.25, 0.2467, 0.25], ["Ru", "8d", 0.1689, 0, 0], ["Ru", "8f", 0, 0.127, 0.6273], ["Si", "8d", 0.2944, 0, 0], ["Si", "8f", 0, 0.1661, 0.3342], ["Si", "16g", 0.1171, 0.004, 0.7271], ["Si", "16g", 0.1171, 0.2271, 0.5053]], "relaxed_in": "r²SCAN", "starting_structure": "a calculated one from the Materials Project"}, "ground_state": {"method": "r²SCAN", "program": "our DFT code", "energy_above_hull_meV_per_atom": 6, "magnetic_order": "none"}, "run_times": {"this_property": ["Our DFT code, r²SCAN single point with Bader charges (38 atoms, 144 k-points): 39 s on 16 vCPUs (AMD EPYC)."]}}